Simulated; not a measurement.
{"material": "LaCuAl3", "space_group": "I4mm (107)", "method": "Plane-wave PAW DFT in our DFT code, on a perfect, fully ordered crystal, which may really be disordered, or stable only at another pressure or temperature. The main method, r²SCAN, relaxed it at 0 K within its space group, and searched its primitive cell for a lower electronic or magnetic state. Its Fermi surface is in r²SCAN, PBEsol, LAK (the meta-GGA of Lebeda, Aschebrock and Kümmel), HSE06 and r²SCAN with spin–orbit coupling, all from that structure and any moments, with no further search. Spin–orbit coupling is left out unless it's named. The interpolated bands were cut into sheets at a row of energies, for a thermal mean at 295 K, and Chambers's formula was summed over the electrons' semiclassical orbits on them, without magnetic breakdown. Except in any section on phonons, the scattering isn't calculated. Every state is assumed to have either the same mean free path λ or the same relaxation time, whose size then cancels from the weak-field Hall coefficient.", "definitions": "The Hall tensor R is that of E = (R B) × J, and is negative for electrons. Its mean is a third of its trace. The Hall density is 1/|eR|, from that mean, and counts the carriers only for a single round pocket. ρλ is the resistivity times an equal path, and its mean is that of the mean conductivity. The Hall mobility is the size of the mean R over the mean resistivity, so in an anisotropic metal it mixes directions. It's left out where the anisotropy is extreme, or puts it above the mobility for every choice of axes. The ballistic conductance is per area of the named plane. x lies along a, y in the plane of a and b, and z at right angles to both.", "tests": "Our tests, as shares of a Hall tensor's largest component (or of 0.5e-10 m³/C, if that is more), for assumed scattering: in the main method, finer meshes and sheets moved about 4,000 metals' tensors at 0 K by a median 0.3%, about one in 100 by over 10%, and the worst by 56%. Our own sum over the triangles stands in for the orbits where the usual sheets failed, where ρλ differs over tenfold between directions, or where the tensors at 0 and 295 K lie very far apart. In PBEsol, VASP with BoltzTraP2 repeated 131 cells of up to 8 atoms within a median 2.5% for equal paths and 5% for equal times, though a tenth were over about 20% off, and the worst 73%. The finer settings moved the mean transverse magnetoresistance at 100 T nm by a median 0.3% of itself and up to 20%, where it's over 0.001%. HSE06's k-mesh is twice as coarse as the others', and neither it nor the phonons' meshes were tested.", "lab_check": "Our Hall coefficients missed their lab check, which was fixed beforehand for equal paths. In 15 nonmagnetic compounds at room temperature, two of them silicides and none an aluminide, the main method's differed from the measured ones by a median 59%, with one sign wrong, and 5 of 14 elements' signs were wrong too. For equal times the compounds' differed by 57%, with no sign wrong. With the phonons' own scattering they differed by 39%, with no sign wrong, in the 14 that gave a value. Most of the measurements are of films or were read off figures, and three doubtful ones were left out. Other studies of three of our worst misses, which we looked for only afterwards, differ from those used by up to tenfold and lie nearer to ours, so these figures may overstate our errors up to twofold.", "with_the_phonons'_scattering": "Its phonons weren't calculated, so its stability is unchecked too.", "Hall_coefficient_at_295_K_for_assumed_scattering_1e-10_m3_C": {"r²SCAN": {"equal_mean_free_paths": {"field along a": 4.18, "field along c": 4.36, "mean": 4.24}, "equal_relaxation_times": {"field along a": 1.58, "field along c": 0.644, "mean": 1.27}}, "PBEsol": {"equal_mean_free_paths": {"field along a": 4.19, "field along c": 4.43, "mean": 4.27}, "equal_relaxation_times": {"field along a": 1.53, "field along c": 0.611, "mean": 1.23}}, "LAK": {"equal_mean_free_paths": {"field along a": 4.22, "field along c": 4.22, "mean": 4.22}, "equal_relaxation_times": {"field along a": 1.64, "field along c": 0.546, "mean": 1.27}}, "HSE06": {"equal_mean_free_paths": {"field along a": 4.57, "field along c": 4.13, "mean": 4.42}, "equal_relaxation_times": {"field along a": 1.96, "field along c": 0.508, "mean": 1.47}}, "r²SCAN with spin–orbit coupling": {"equal_mean_free_paths": {"field along a": 4.17, "field along c": 4.33, "mean": 4.22}, "equal_relaxation_times": {"field along a": 1.58, "field along c": 0.65, "mean": 1.27}}}, "its_mean_for_equal_paths": {"sign": "All 5 methods with a value have it positive, though they share that assumption.", "range_across_methods_1e-10_m3_C": 0.2, "as_percent_of_their_mean_size": 4.7}, "from_that_mean": {"r²SCAN": {"sign": "as of holes", "Hall_density_1e22_per_cm3": 1.47, "Hall_density_per_atom": 0.289, "Hall_mobility_for_each_nm_of_path_cm2_V_s": 2.1}, "PBEsol": {"sign": "as of holes", "Hall_density_1e22_per_cm3": 1.46, "Hall_density_per_atom": 0.286, "Hall_mobility_for_each_nm_of_path_cm2_V_s": 2.11}, "LAK": {"sign": "as of holes", "Hall_density_1e22_per_cm3": 1.48, "Hall_density_per_atom": 0.29, "Hall_mobility_for_each_nm_of_path_cm2_V_s": 2.08}, "HSE06": {"sign": "as of holes", "Hall_density_1e22_per_cm3": 1.41, "Hall_density_per_atom": 0.277, "Hall_mobility_for_each_nm_of_path_cm2_V_s": 2.19}, "r²SCAN with spin–orbit coupling": {"sign": "as of holes", "Hall_density_1e22_per_cm3": 1.48, "Hall_density_per_atom": 0.29, "Hall_mobility_for_each_nm_of_path_cm2_V_s": 2.09}}, "by_band_in_r²SCAN_for_equal_paths": {"about": "The bands near the Fermi level, upwards in energy, but for those with next to no part. Two that a screw axis sticks together on a face of the zone count as one.", "bands": [{"percent_of_the_conductivity": 3.2, "part_of_the_mean_Hall_coefficient_1e-10_m3_C": 1.39}, {"percent_of_the_conductivity": 30.5, "part_of_the_mean_Hall_coefficient_1e-10_m3_C": 2.98}, {"percent_of_the_conductivity": 66.3, "part_of_the_mean_Hall_coefficient_1e-10_m3_C": -0.122}]}, "magnetoresistance": {"about": "The rise of the resistivity in a field, in % and to no finer than 0.001, for equal paths. It depends only on the field times the path. A mean is over fields and currents along x, y and z. These values have no lab check.", "transverse_mean": {"r²SCAN": {"100 T nm": 0.8, "1000 T nm": 25.0}, "PBEsol": {"100 T nm": 0.81, "1000 T nm": 27.0}, "LAK": {"100 T nm": 0.78, "1000 T nm": 25.0}, "HSE06": {"100 T nm": 0.82, "1000 T nm": 27.0}, "r²SCAN with spin–orbit coupling": {"100 T nm": 0.8, "1000 T nm": 25.0}}, "longitudinal_mean": {"r²SCAN": {"100 T nm": 0.37, "1000 T nm": 11.0}, "PBEsol": {"100 T nm": 0.37, "1000 T nm": 11.0}, "LAK": {"100 T nm": 0.35, "1000 T nm": 11.0}, "HSE06": {"100 T nm": 0.39, "1000 T nm": 12.0}, "r²SCAN with spin–orbit coupling": {"100 T nm": 0.37, "1000 T nm": 11.0}}, "in_r²SCAN_at_100_T_nm": {"field along x": {"current along x": 0.32, "current along y": 0.82, "current along z": 0.86}, "field along y": {"current along x": 0.82, "current along y": 0.32, "current along z": 0.86}, "field along z": {"current along x": 0.72, "current along y": 0.72, "current along z": 0.46}}}, "Fermi_surface": {"r²SCAN": {"rho_lambda_1e-16_ohm_m2": {"along a": 18.8, "along c": 23.5, "mean": 20.2}, "mean_speed_1e5_m_s": 7.74, "ballistic_conductance_1e15_S_m2": {"(001)": 0.328, "(100)": 0.398, "(110)": 0.368, "(101)": 0.398, "(111)": 0.371}}, "PBEsol": {"rho_lambda_1e-16_ohm_m2": {"along a": 18.7, "along c": 24.3, "mean": 20.3}, "mean_speed_1e5_m_s": 7.22, "ballistic_conductance_1e15_S_m2": {"(001)": 0.323, "(100)": 0.398, "(110)": 0.37, "(101)": 0.396, "(111)": 0.371}}, "LAK": {"rho_lambda_1e-16_ohm_m2": {"along a": 18.9, "along c": 23.7, "mean": 20.2}, "mean_speed_1e5_m_s": 7.97, "ballistic_conductance_1e15_S_m2": {"(001)": 0.325, "(100)": 0.396, "(110)": 0.367, "(101)": 0.396, "(111)": 0.37}}, "HSE06": {"rho_lambda_1e-16_ohm_m2": {"along a": 18.7, "along c": 24.2, "mean": 20.2}, "mean_speed_1e5_m_s": 8.88, "ballistic_conductance_1e15_S_m2": {"(001)": 0.323, "(100)": 0.399, "(110)": 0.369, "(101)": 0.398, "(111)": 0.371}}, "r²SCAN with spin–orbit coupling": {"rho_lambda_1e-16_ohm_m2": {"along a": 18.8, "along c": 23.5, "mean": 20.2}, "mean_speed_1e5_m_s": 7.75, "ballistic_conductance_1e15_S_m2": {"(001)": 0.329, "(100)": 0.398, "(110)": 0.368, "(101)": 0.397, "(111)": 0.371}}}, "at_0_K": {"Hall_coefficient_1e-10_m3_C": {"r²SCAN": {"equal_mean_free_paths": {"field along a": 4.18, "field along c": 4.77, "mean": 4.38}, "equal_relaxation_times": {"field along a": 1.55, "field along c": 0.655, "mean": 1.25}}}, "largest_change_of_a_component_with_finer_meshes_and_sheets_in_r²SCAN": {"equal_mean_free_paths": {"1e-10_m3_C": 0.005, "percent_of_the_largest_component": 0.1}, "equal_relaxation_times": {"1e-10_m3_C": 0.006, "percent_of_the_largest_component": 0.4}}}, "copper_calculated_likewise": {"Hall_coefficient_at_295_K_1e-10_m3_C": {"with_the_phonons'_scattering": {"r²SCAN": -0.399, "PBEsol": -0.389, "RPBE": -0.477}, "equal_mean_free_paths": {"r²SCAN": -0.357, "PBEsol": -0.358, "LAK": -0.35, "HSE06": -0.375}, "equal_relaxation_times": {"r²SCAN": -0.452, "PBEsol": -0.453, "LAK": -0.444, "HSE06": -0.472}}, "transverse_magnetoresistance_at_100_T_nm_percent": {"r²SCAN": 0.027, "PBEsol": 0.027, "LAK": 0.027, "HSE06": 0.028}}, "structure_in_r²SCAN": {"conventional_cell": {"lengths_A": [4.2863, 4.2863, 10.671], "angles_deg": [90.0, 90.0, 90.0]}, "primitive_vectors_A": [[-2.1432, 2.1432, 5.3355], [2.1432, -2.1432, 5.3355], [2.1432, 2.1432, -5.3355]], "fractional_sites": [["La", 0.9999, 0.9999, 0.0], ["Cu", 0.3657, 0.3657, 0.0], ["Al", 0.5937, 0.5937, 0.0], ["Al", 0.7501, 0.2501, 0.5], ["Al", 0.2501, 0.7501, 0.5]]}, "run_times": ["r²SCAN relaxation of the crystal, with a search for lower electronic states, in our DFT code (5 atoms): 651 s on 32 vCPUs (AMD EPYC 9755).", "r²SCAN Fermi sheets at 295 K, with their orbits in a magnetic field, in our DFT code (5 atoms): 60 s on 16 vCPUs (AMD EPYC).", "r²SCAN Fermi sheets at 0 K, with their orbits in a magnetic field, in our DFT code, 2 runs (5 atoms): 17 to 126 s each on 16 vCPUs (AMD EPYC, Intel Xeon).", "PBEsol Fermi sheets at 295 K, with their orbits in a magnetic field, in our DFT code (5 atoms): 37 s on 16 vCPUs (Intel Xeon).", "LAK Fermi sheets at 295 K, with their orbits in a magnetic field, in our DFT code (5 atoms): 36 s on 16 vCPUs (AMD EPYC).", "HSE06 Fermi sheets at 295 K, with their orbits in a magnetic field, in our DFT code (5 atoms): 178 s on 16 vCPUs (Intel Xeon).", "r²SCAN with spin–orbit coupling Fermi sheets at 295 K, with their orbits in a magnetic field, in our DFT code (5 atoms): 103 s on 16 vCPUs (Intel Xeon)."]}